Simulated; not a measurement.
{"formula": "Sc4Co3Zn", "space_group": "P4/mmm", "property": "magnetic moments under pressure", "method": {"name": "r²SCAN, from cells of slightly less and more volume with the shape and atoms relaxed, at 0 K", "program": "dft", "known_error": "In our tests of r²SCAN on three strongly magnetic metals, the net moment's fall with pressure was within 12% of the measured one in two of them, but three times too small in YFe₂, and in 29 crystals whose d ln m/d ln V was 1 or more, another meta-GGA found no magnetic order in half, and typically differed by a factor of two in the rest."}, "notes": ["The remaining notes are on the crystal's structure and ground state.", "r²SCAN puts the magnetic metals Cr, Fe and Co too low in energy beside many of their compounds, so one that has been made can seem unstable, most of all where that element is among its competing phases.", "r²SCAN can give a metal moments that are too large, or that the real one lacks, and can choose the wrong order."], "caution": "The crystal's structure or ground state is in some doubt; see the notes after the results.", "values": {"log_moment_slope_with_log_volume": 1.46, "hydrostatic_bulk_modulus_GPa": 87.7}, "structure": {"cell": {"a": 4.511, "c": 6.461}, "sites": [["Sc", "4i", 0, 0.5, 0.2386], ["Co", "1a", 0, 0, 0], ["Co", "1b", 0, 0, 0.5], ["Co", "1c", 0.5, 0.5, 0], ["Zn", "1d", 0.5, 0.5, 0.5]], "relaxed_in": "r²SCAN", "starting_structure": "a calculated one from the Alexandria database"}, "ground_state": {"method": "r²SCAN", "program": "dft", "energy_above_hull_meV_per_atom": 24, "magnetic_order": "ferromagnetic"}, "notes_on_the_results": {"notes": ["With 2% less and more volume (steps of 0.02 in ln V), and the shape and atoms relaxed, in the same magnetic order, the pressure changes by +1.82 and −1.69 GPa, which is a bulk modulus of 87.7 GPa. Each 1% of volume changes a by 0.32% and c by 0.36%.", "The integral of the spin density's size, which is 0.85 μB per atom, changes by −3.04% when squeezed and by +2.79% when stretched, so d ln m/d ln V is 1.46. The net moment changes by −0.066 and +0.067 μB per formula unit.", "The remaining notes are on the crystal's structure and ground state.", "Another structure of this formula, one built by analogy with a form of Sc₄Co₃Cu, in space group P4/mmm too but with its atoms arranged differently, lies 23 meV per atom below the crystal."]}, "run_times": {"this_property": ["r²SCAN relaxation in a fixed cell, 7 runs (8 atoms, 640 k-points, spin-polarised): from 7 s (1 step) to 34 s (3 steps) on 16 vCPUs, summing to 2.3 min."]}}